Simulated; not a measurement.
{"material": "Ru₂Si on H-terminated diamond(001)", "family": "contacts to diamond", "design": {"semiconductor": "diamond", "face": "(001)", "contact": "Ru2Si", "termination": "H"}, "name": "Ru₂Si on H-terminated diamond(001)", "semiconductor": "diamond", "semiconductor_face": "(001)", "contact": "Ru2Si", "contact_structure": "Co₂Si type", "contact_space_group": "Pnma", "spin": "none, so any magnetic order is left out", "terminating_element": "H", "segregated_element": null, "method": "Periodic cells of alternating semiconductor and contact, each with two interfaces and its own orientation of the contact, which takes the strain. The learned potential PET-MAD chose each cell's endings and arrangement. Our DFT code then relaxed all but the semiconductor's middle in r²SCAN (PAW, 480 eV). A barrier joins r²SCAN's Fermi level to the bulk's HSE06 band edges through the electrostatic potential in that middle, with spin–orbit coupling in the valence edge. It and the interface energy are means of the cell's two interfaces. The interface energy is against the bulk semiconductor and the strained contact, whose strain energy is the learned potential's, at the chemical potentials given, which are in the middle of any range that is left free, and against the pure element for any added atoms. That with no reservoir has each cell at the potentials that favour it least, of those that the two crystals allow. A relaxation has settled once its forces are under 0.12 eV/Å and the next step promises under 0.03 eV, or once they are under 0.35 eV/Å and two steps have gained under 0.03 eV.", "check_against_measurements": {"summary": "This method failed its comparison with measurements on such contacts. Against published hole barriers of 38 contacts on bare or terminated diamond, it was 0.62 eV off (root mean square), and 0.31 eV too high on average. The difference between two contacts or terminations was 0.66 eV off, which ties with the 0.67 eV of predicting none. Compounds and interface energies are unchecked. That comparison came before terminated faces were made to keep their order, and a rerun of most of those cases was no better. The calculated gap is 5.30 eV, against a measured 5.47 (as quoted by Baumann and Nemanich, Journal of Applied Physics 83, 2072, 1998). So these values are this method's, and aren't known to be a real contact's.", "properties": {}}, "notes": ["every interface is clean and at 0 K; the search lets the outer 3 to 4 Å of each crystal mix, which for a reactive metal can take up most or all of the contact, as that may be only 11 Å thick", "the search is short and can miss the lowest arrangement, and the barriers have no image lowering or band bending", "the k-mesh is shifted to leave out the zone's centre, so states at a band's very edge aren't sampled; a negative barrier means that the Fermi level lies in the band, and its size is rough", "VASP supplied the band edges' small steps from the k-mesh to the true extrema, and the spin–orbit shift", "each face has one terminating atom for each of its outer atoms, and the search favoured arrangements that keep that layer on it under the contact"], "caution": "Some of these results are doubtful; see the notes after them.", "electron_barrier_eV": 4.88, "hole_barrier_eV": 0.42, "hse06_band_gap_eV": 5.3, "interface_energy_J_per_m2": 2.34, "interface_energy_with_no_reservoir_J_per_m2": 2.46, "values_are": "means over the cells", "cells_without_a_result": 0, "barrier_standard_error_eV": 0.1, "barrier_standard_error_is": "from the 0.14 eV by which such a contact's cells usually scatter", "chemical_potentials_against_the_elements_eV": {"C": 0.0, "Ru": -0.3, "Si": -0.6}, "cells": [{"contact_face": "(010)", "contact_strains_percent": [2.1, -4.3], "area_angstrom2": 38.0, "formula": "C132H12Ru32Si16", "electron_barrier_eV": 4.88, "hole_barrier_eV": 0.42, "interface_energy_J_per_m2": 2.43, "k_mesh": [6, 4, 1], "largest_force_eV_per_angstrom": 0.236, "relaxation_settled": true, "thickest_mixed_layer_angstrom": 0.0, "contact_atoms": 48, "contact_atoms_over_3.6_angstrom_from_the_semiconductors": 48, "structure_from_the_learned_potential": {"lattice_angstrom": [[5.035, 0.0, 0.0], [0.0, 7.553, 0.0], [1.166, -0.043, 40.367]], "species": ["Ru", "Ru", "Ru", "Ru", "Si", "Si", "Ru", "Ru", "Si", "Si", "Ru", "Ru", "H", "H", "H", "H", "H", "H", "C", "C", "C", "C", "C", "C", "C", "C", "C", "C", "C", "C", "C", "C", "C", "C", "C", "C", "C", "C", "C", "C", "C", "C", "C", "C", "C", "C", "C", "C", "C", "C", "C", "C", "C", "C", "C", "C", "C", "C", "C", "C", "C", "C", "C", "C", "C", "C", "C", "C", "C", "C", "C", "C", "C", "C", "C", "C", "C", "C", "C", "C", "C", "C", "C", "C", "C", "C", "C", "C", "C", "C", "C", "C", "C", "C", "C", "C", "C", "C", "C", "C", "C", "C", "C", "C", "C", "C", "C", "C", "C", "C", "C", "C", "C", "C", "C", "C", "C", "C", "C", "C", "C", "C", "C", "C", "C", "C", "C", "C", "C", "C", "C", "C", "C", "C", "C", "C", "C", "C", "C", "C", "C", "C", "C", "C", "C", "C", "C", "C", "C", "C", "H", "H", "H", "H", "H", "H", "Ru", "Ru", "Si", "Si", "Ru", "Ru", "Si", "Si", "Ru", "Ru", "Ru", "Ru", "Ru", "Si", "Ru", "Ru", "Ru", "Si", "Si", "Si", "Ru", "Ru", "Ru", "Ru", "Ru", "Si", "Ru", "Ru", "Ru", "Si", "Si", "Si", "Ru", "Ru", "Ru", "Ru"], "cartesian_positions_angstrom": [[0.234, 7.489, -14.628], [2.755, 2.659, -14.625], [1.997, 5.336, -14.727], [4.516, 4.813, -14.724], [2.892, 0.051, -14.62], [0.378, 2.546, -14.615], [1.915, 1.045, -12.692], [4.433, 1.544, -12.689], [3.507, 3.784, -12.661], [0.988, 6.361, -12.664], [3.556, 6.246, -12.608], [1.044, 3.904, -12.604], [3.808, 6.293, -9.841], [1.232, 3.766, -9.847], [3.809, 1.265, -9.843], [1.232, 1.252, -9.83], [1.234, 6.29, -9.838], [3.806, 3.772, -9.828], [4.23, 1.261, -8.832], [4.234, 6.291, -8.828], [0.811, 6.29, -8.831], [4.232, 3.773, -8.823], [0.807, 1.255, -8.821], [0.807, 3.777, -8.833], [1.167, 2.521, -8.019], [3.875, 7.554, -8.021], [1.168, 5.032, -8.016], [3.88, 5.034, -8.017], [3.875, 2.513, -8.019], [1.163, 7.546, -8.019], [2.517, -0.007, -7.21], [2.523, 2.519, -7.21], [2.524, 5.031, -7.21], [0.006, 5.036, -7.025], [5.038, 7.552, -7.029], [0.002, 2.521, -7.029], [2.518, 6.289, -6.282], [2.519, 1.257, -6.286], [2.521, 3.775, -6.28], [-0.0, 6.296, -6.173], [5.034, 1.258, -6.183], [5.035, 3.777, -6.172], [1.275, 6.294, -5.338], [1.279, 3.779, -5.336], [3.76, 6.293, -5.335], [3.762, 1.256, -5.338], [1.271, 1.259, -5.341], [3.761, 3.776, -5.332], [1.274, 2.517, -4.45], [3.762, 2.514, -4.45], [1.273, 5.037, -4.448], [3.765, 7.552, -4.448], [3.763, 5.035, -4.447], [1.271, 7.553, -4.451], [2.518, 0.0, -3.561], [2.518, 2.518, -3.561], [2.518, 5.036, -3.561], [0.0, 0.0, -3.561], [0.0, 2.518, -3.561], [0.0, 5.036, -3.561], [2.518, 1.259, -2.67], [2.518, 3.777, -2.67], [2.518, 6.294, -2.67], [0.0, 1.259, -2.67], [0.0, 3.777, -2.67], [5.036, 6.294, -2.67], [3.777, 6.294, -1.78], [3.777, 1.259, -1.78], [3.777, 3.777, -1.78], [1.259, 6.294, -1.78], [1.259, 1.259, -1.78], [1.259, 3.777, -1.78], [3.777, 7.553, -0.89], [3.777, 2.518, -0.89], [3.777, 5.036, -0.89], [1.259, 7.553, -0.89], [1.259, 2.518, -0.89], [1.259, 5.036, -0.89], [0.0, 5.036, 0.0], [0.0, 0.0, 0.0], [0.0, 2.518, 0.0], [2.518, 5.036, 0.0], [2.518, 0.0, 0.0], [2.518, 2.518, 0.0], [0.0, 6.294, 0.89], [0.0, 1.259, 0.89], [0.0, 3.777, 0.89], [2.518, 6.294, 0.89], [2.518, 1.259, 0.89], [2.518, 3.777, 0.89], [1.259, 3.777, 1.78], [1.259, 6.294, 1.78], [1.259, 1.259, 1.78], [3.777, 3.777, 1.78], [3.777, 6.294, 1.78], [3.777, 1.259, 1.78], [1.259, 5.036, 2.67], [1.259, 7.553, 2.67], [1.259, 2.518, 2.67], [3.777, 5.036, 2.67], [3.777, 7.553, 2.67], [3.777, 2.518, 2.67], [2.518, 2.518, 3.561], [2.518, 5.036, 3.561], [2.518, 0.0, 3.561], [5.036, 2.518, 3.561], [5.036, 5.036, 3.561], [5.036, 0.0, 3.561], [2.52, 1.258, 4.444], [2.518, 6.295, 4.443], [2.516, 3.776, 4.444], [5.036, 6.293, 4.452], [5.038, 3.778, 4.454], [5.035, 1.259, 4.455], [1.275, 1.254, 5.338], [1.273, 3.778, 5.338], [3.762, 1.253, 5.341], [3.763, 3.78, 5.337], [1.273, 6.294, 5.334], [3.764, 6.297, 5.333], [1.276, 5.038, 6.226], [1.272, 2.518, 6.225], [3.761, 5.04, 6.225], [1.276, -0.005, 6.228], [3.764, 2.518, 6.224], [3.762, 7.549, 6.229], [5.036, 7.553, 7.066], [5.037, 5.036, 7.06], [5.036, 2.517, 7.065], [2.519, 5.038, 7.171], [2.516, 2.516, 7.165], [2.52, 7.55, 7.172], [5.036, 1.257, 7.914], [5.034, 3.779, 7.912], [5.04, 6.293, 7.915], [2.517, 3.774, 8.094], [2.52, 1.259, 8.094], [2.522, 6.295, 8.102], [1.163, 3.774, 8.901], [3.878, 6.293, 8.907], [3.87, 3.775, 8.904], [1.166, 6.293, 8.907], [3.873, 1.264, 8.902], [1.163, 1.26, 8.899], [0.809, 5.032, 9.713], [4.232, 5.032, 9.71], [4.226, 2.52, 9.72], [0.806, 2.518, 9.713], [4.23, 7.557, 9.71], [0.811, 0.001, 9.715], [1.235, 5.036, 10.723], [3.802, 5.037, 10.716], [1.234, 2.531, 10.717], [3.798, -0.001, 10.713], [3.801, 2.53, 10.733], [1.236, 7.554, 10.729], [3.975, 2.428, 13.513], [1.457, 0.087, 13.515], [1.513, 2.549, 13.569], [4.028, 7.518, 13.569], [0.581, 4.789, 13.593], [3.1, 5.282, 13.595], [2.117, 6.284, 15.522], [4.639, 3.787, 15.522], [0.499, 1.52, 15.634], [3.014, 0.999, 15.633], [2.262, 3.676, 15.532], [4.776, 6.396, 15.535], [3.195, 5.329, 17.562], [4.075, 0.11, 17.603], [1.417, 7.401, 17.602], [0.678, 4.745, 17.563], [3.937, 2.67, 17.602], [1.558, 2.412, 17.603], [2.118, 6.18, 19.622], [4.641, 3.887, 19.623], [2.998, 0.979, 19.614], [0.482, 1.536, 19.613], [4.749, 6.411, 19.625], [2.236, 3.656, 19.626], [3.179, 5.314, 21.658], [4.059, 0.111, 21.65], [1.427, 7.432, 21.649], [0.662, 4.756, 21.661], [3.948, 2.634, 21.649], [1.542, 2.404, 21.65], [2.102, 6.183, 23.668], [4.623, 3.88, 23.67], [2.981, 0.964, 23.711], [0.465, 1.547, 23.713], [4.758, 6.442, 23.672], [2.244, 3.622, 23.674]]}, "structure_relaxed_in_r2scan": {"lattice_angstrom": [[5.035, 0.0, 0.0], [0.0, 7.553, 0.0], [1.193, -0.037, 40.36]], "species": ["Ru", "Ru", "Ru", "Ru", "Si", "Si", "Ru", "Ru", "Si", "Si", "Ru", "Ru", "H", "H", "H", "H", "H", "H", "C", "C", "C", "C", "C", "C", "C", "C", "C", "C", "C", "C", "C", "C", "C", "C", "C", "C", "C", "C", "C", "C", "C", "C", "C", "C", "C", "C", "C", "C", "C", "C", "C", "C", "C", "C", "C", "C", "C", "C", "C", "C", "C", "C", "C", "C", "C", "C", "C", "C", "C", "C", "C", "C", "C", "C", "C", "C", "C", "C", "C", "C", "C", "C", "C", "C", "C", "C", "C", "C", "C", "C", "C", "C", "C", "C", "C", "C", "C", "C", "C", "C", "C", "C", "C", "C", "C", "C", "C", "C", "C", "C", "C", "C", "C", "C", "C", "C", "C", "C", "C", "C", "C", "C", "C", "C", "C", "C", "C", "C", "C", "C", "C", "C", "C", "C", "C", "C", "C", "C", "C", "C", "C", "C", "C", "C", "C", "C", "C", "C", "C", "C", "H", "H", "H", "H", "H", "H", "Ru", "Ru", "Si", "Si", "Ru", "Ru", "Si", "Si", "Ru", "Ru", "Ru", "Ru", "Ru", "Si", "Ru", "Ru", "Ru", "Si", "Si", "Si", "Ru", "Ru", "Ru", "Ru", "Ru", "Si", "Ru", "Ru", "Ru", "Si", "Si", "Si", "Ru", "Ru", "Ru", "Ru"], "cartesian_positions_angstrom": [[0.238, 7.474, -14.655], [2.757, 2.668, -14.655], [1.958, 5.324, -14.718], [4.476, 4.818, -14.719], [2.881, 0.056, -14.646], [0.365, 2.533, -14.646], [1.898, 1.065, -12.728], [4.416, 1.524, -12.729], [3.492, 3.766, -12.653], [0.974, 6.376, -12.653], [3.537, 6.26, -12.644], [1.02, 3.88, -12.645], [3.805, 6.295, -9.844], [1.235, 3.775, -9.847], [3.797, 1.256, -9.849], [1.231, 1.264, -9.838], [1.244, 6.29, -9.833], [3.798, 3.774, -9.828], [4.224, 1.259, -8.838], [4.23, 6.296, -8.828], [0.813, 6.29, -8.829], [4.226, 3.773, -8.823], [0.808, 1.258, -8.826], [0.809, 3.774, -8.832], [1.172, 2.517, -8.021], [3.866, 7.556, -8.025], [1.169, 5.033, -8.022], [3.866, 5.033, -8.023], [3.866, 2.514, -8.02], [1.169, 7.55, -8.021], [2.519, -0.002, -7.216], [2.519, 2.516, -7.215], [2.517, 5.033, -7.216], [-0.001, 5.034, -7.029], [5.036, 7.552, -7.032], [-0.0, 2.515, -7.029], [2.518, 6.291, -6.288], [2.52, 1.258, -6.288], [2.517, 3.775, -6.286], [0.001, 6.295, -6.177], [5.035, 1.254, -6.176], [5.038, 3.775, -6.177], [1.273, 6.298, -5.339], [1.272, 3.775, -5.338], [3.763, 6.294, -5.342], [3.763, 1.259, -5.338], [1.274, 1.26, -5.343], [3.765, 3.775, -5.341], [1.273, 2.516, -4.448], [3.762, 2.516, -4.448], [1.273, 5.035, -4.451], [3.765, 7.552, -4.45], [3.763, 5.035, -4.451], [1.271, 7.558, -4.449], [2.518, 0.0, -3.561], [2.518, 2.518, -3.561], [2.518, 5.036, -3.561], [0.0, 0.0, -3.561], [0.0, 2.518, -3.561], [0.0, 5.036, -3.561], [2.518, 1.259, -2.67], [2.518, 3.777, -2.67], [2.518, 6.294, -2.67], [0.0, 1.259, -2.67], [0.0, 3.777, -2.67], [5.036, 6.294, -2.67], [3.777, 6.294, -1.78], [3.777, 1.259, -1.78], [3.777, 3.777, -1.78], [1.259, 6.294, -1.78], [1.259, 1.259, -1.78], [1.259, 3.777, -1.78], [3.777, 7.553, -0.89], [3.777, 2.518, -0.89], [3.777, 5.036, -0.89], [1.259, 7.553, -0.89], [1.259, 2.518, -0.89], [1.259, 5.036, -0.89], [0.0, 5.036, 0.0], [0.0, 0.0, 0.0], [0.0, 2.518, 0.0], [2.518, 5.036, 0.0], [2.518, 0.0, 0.0], [2.518, 2.518, 0.0], [0.0, 6.294, 0.89], [0.0, 1.259, 0.89], [0.0, 3.777, 0.89], [2.518, 6.294, 0.89], [2.518, 1.259, 0.89], [2.518, 3.777, 0.89], [1.259, 3.777, 1.78], [1.259, 6.294, 1.78], [1.259, 1.259, 1.78], [3.777, 3.777, 1.78], [3.777, 6.294, 1.78], [3.777, 1.259, 1.78], [1.259, 5.036, 2.67], [1.259, 7.553, 2.67], [1.259, 2.518, 2.67], [3.777, 5.036, 2.67], [3.777, 7.553, 2.67], [3.777, 2.518, 2.67], [2.518, 2.518, 3.561], [2.518, 5.036, 3.561], [2.518, 0.0, 3.561], [5.036, 2.518, 3.561], [5.036, 5.036, 3.561], [5.036, 0.0, 3.561], [2.518, 1.259, 4.446], [2.517, 6.294, 4.446], [2.519, 3.777, 4.446], [5.035, 6.294, 4.454], [5.036, 3.776, 4.453], [5.036, 1.259, 4.454], [1.272, 1.259, 5.341], [1.273, 3.778, 5.339], [3.764, 1.258, 5.339], [3.765, 3.776, 5.34], [1.271, 6.295, 5.341], [3.763, 6.296, 5.34], [1.272, 5.035, 6.233], [1.274, 2.519, 6.23], [3.764, 5.036, 6.23], [1.272, -0.0, 6.234], [3.764, 2.516, 6.231], [3.761, 7.554, 6.233], [5.033, 7.553, 7.07], [5.035, 5.036, 7.071], [5.038, 2.518, 7.068], [2.519, 5.037, 7.177], [2.518, 2.521, 7.177], [2.517, 7.551, 7.18], [5.036, 1.26, 7.92], [5.038, 3.776, 7.921], [5.035, 6.295, 7.922], [2.519, 3.778, 8.106], [2.521, 1.26, 8.103], [2.515, 6.292, 8.108], [1.17, 3.778, 8.913], [3.865, 6.294, 8.912], [3.867, 3.779, 8.913], [1.167, 6.296, 8.917], [3.868, 1.254, 8.913], [1.172, 1.26, 8.909], [0.812, 5.036, 9.725], [4.227, 5.036, 9.722], [4.23, 2.517, 9.714], [0.812, 2.516, 9.716], [4.221, 7.55, 9.723], [0.803, 0.004, 9.718], [1.239, 5.034, 10.736], [3.801, 5.038, 10.734], [1.242, 2.515, 10.72], [3.788, -0.005, 10.726], [3.804, 2.513, 10.728], [1.23, 7.557, 10.732], [3.98, 2.448, 13.552], [1.464, 0.07, 13.551], [1.509, 2.564, 13.56], [4.027, 7.507, 13.559], [0.585, 4.806, 13.636], [3.102, 5.264, 13.636], [2.119, 6.274, 15.553], [4.636, 3.796, 15.554], [0.524, 1.511, 15.626], [3.043, 1.005, 15.626], [2.244, 3.661, 15.562], [4.762, 6.408, 15.562], [3.162, 5.312, 17.582], [4.055, 0.095, 17.614], [1.43, 7.417, 17.604], [0.644, 4.757, 17.583], [3.948, 2.652, 17.604], [1.537, 2.422, 17.614], [2.139, 6.185, 19.622], [4.657, 3.884, 19.622], [3.013, 0.988, 19.624], [0.496, 1.528, 19.624], [4.754, 6.43, 19.622], [2.236, 3.64, 19.622], [3.179, 5.304, 21.643], [4.053, 0.107, 21.646], [1.438, 7.416, 21.645], [0.661, 4.765, 21.643], [3.956, 2.652, 21.645], [1.534, 2.409, 21.645], [2.138, 6.198, 23.653], [4.655, 3.871, 23.653], [3.03, 0.98, 23.686], [0.513, 1.535, 23.685], [4.762, 6.429, 23.664], [2.245, 3.64, 23.664]]}}, {"contact_face": "(001)", "contact_strains_percent": [-4.3, -5.7], "area_angstrom2": 38.0, "formula": "C132H12Ru36Si20", "electron_barrier_eV": 4.88, "hole_barrier_eV": 0.41, "interface_energy_J_per_m2": 2.24, "k_mesh": [6, 4, 1], "largest_force_eV_per_angstrom": 0.245, "relaxation_settled": true, "thickest_mixed_layer_angstrom": 0.0, "contact_atoms": 56, "contact_atoms_over_3.6_angstrom_from_the_semiconductors": 56, "structure_from_the_learned_potential": {"lattice_angstrom": [[5.035, 0.0, 0.0], [0.0, 7.553, 0.0], [2.116, 3.04, 42.746]], "species": ["Ru", "Ru", "Ru", "Ru", "Si", "Ru", "Si", "Ru", "Ru", "Ru", "Si", "Si", "H", "H", "H", "H", "H", "H", "C", "C", "C", "C", "C", "C", "C", "C", "C", "C", "C", "C", "C", "C", "C", "C", "C", "C", "C", "C", "C", "C", "C", "C", "C", "C", "C", "C", "C", "C", "C", "C", "C", "C", "C", "C", "C", "C", "C", "C", "C", "C", "C", "C", "C", "C", "C", "C", "C", "C", "C", "C", "C", "C", "C", "C", "C", "C", "C", "C", "C", "C", "C", "C", "C", "C", "C", "C", "C", "C", "C", "C", "C", "C", "C", "C", "C", "C", "C", "C", "C", "C", "C", "C", "C", "C", "C", "C", "C", "C", "C", "C", "C", "C", "C", "C", "C", "C", "C", "C", "C", "C", "C", "C", "C", "C", "C", "C", "C", "C", "C", "C", "C", "C", "C", "C", "C", "C", "C", "C", "C", "C", "C", "C", "C", "C", "C", "C", "C", "C", "C", "C", "H", "H", "H", "H", "H", "H", "Si", "Si", "Ru", "Ru", "Ru", "Ru", "Si", "Si", "Ru", "Ru", "Ru", "Ru", "Si", "Si", "Ru", "Ru", "Ru", "Ru", "Si", "Si", "Ru", "Ru", "Ru", "Ru", "Si", "Si", "Ru", "Ru", "Ru", "Ru", "Si", "Si", "Ru", "Ru", "Ru", "Ru", "Si", "Si", "Ru", "Ru", "Ru", "Ru", "Si", "Si"], "cartesian_positions_angstrom": [[2.96, 6.923, -15.227], [2.96, 3.266, -15.226], [0.424, 7.142, -14.795], [0.425, 3.051, -14.794], [4.221, 5.094, -14.112], [2.171, 1.318, -13.456], [4.532, 1.319, -13.401], [1.668, 5.096, -13.466], [3.848, 6.763, -12.563], [3.846, 3.426, -12.561], [1.222, 3.112, -12.38], [1.219, 7.08, -12.378], [3.804, 3.786, -9.845], [1.244, 1.263, -9.831], [3.815, 1.262, -9.846], [3.822, 6.298, -9.847], [1.25, 3.787, -9.825], [1.258, 6.28, -9.826], [0.816, 1.261, -8.826], [4.234, 1.266, -8.835], [4.238, 3.781, -8.832], [0.82, 6.295, -8.826], [4.244, 6.301, -8.83], [0.817, 3.78, -8.822], [3.879, 5.042, -8.024], [3.876, 2.525, -8.023], [1.171, 5.038, -8.012], [1.17, 2.52, -8.015], [1.17, 0.001, -8.016], [3.88, 0.006, -8.025], [2.526, 5.04, -7.21], [2.523, 2.52, -7.212], [2.528, 0.002, -7.212], [5.042, 5.039, -7.025], [5.038, 2.522, -7.029], [0.004, 0.003, -7.03], [2.521, 6.299, -6.282], [2.523, 1.262, -6.285], [2.523, 3.781, -6.286], [5.037, 1.262, -6.178], [-0.001, 6.296, -6.177], [5.035, 3.781, -6.178], [3.765, 6.298, -5.339], [1.277, 1.261, -5.341], [3.766, 1.266, -5.338], [1.274, 6.298, -5.34], [3.762, 3.784, -5.336], [1.276, 3.781, -5.34], [3.764, 5.043, -4.445], [3.762, 2.524, -4.447], [1.272, 2.52, -4.45], [1.273, 0.004, -4.449], [3.764, 0.005, -4.451], [1.271, 5.04, -4.449], [2.518, 0.0, -3.561], [2.518, 2.518, -3.561], [2.518, 5.036, -3.561], [0.0, 0.0, -3.561], [0.0, 2.518, -3.561], [0.0, 5.036, -3.561], [2.518, 1.259, -2.67], [2.518, 3.777, -2.67], [2.518, 6.294, -2.67], [0.0, 1.259, -2.67], [0.0, 3.777, -2.67], [5.036, 6.294, -2.67], [3.777, 6.294, -1.78], [3.777, 1.259, -1.78], [3.777, 3.777, -1.78], [1.259, 6.294, -1.78], [1.259, 1.259, -1.78], [1.259, 3.777, -1.78], [3.777, 7.553, -0.89], [3.777, 2.518, -0.89], [3.777, 5.036, -0.89], [1.259, 7.553, -0.89], [1.259, 2.518, -0.89], [1.259, 5.036, -0.89], [0.0, 5.036, 0.0], [0.0, 0.0, 0.0], [0.0, 2.518, 0.0], [2.518, 5.036, 0.0], [2.518, 0.0, 0.0], [2.518, 2.518, 0.0], [0.0, 6.294, 0.89], [0.0, 1.259, 0.89], [0.0, 3.777, 0.89], [2.518, 6.294, 0.89], [2.518, 1.259, 0.89], [2.518, 3.777, 0.89], [1.259, 3.777, 1.78], [1.259, 6.294, 1.78], [1.259, 1.259, 1.78], [3.777, 3.777, 1.78], [3.777, 6.294, 1.78], [3.777, 1.259, 1.78], [1.259, 5.036, 2.67], [1.259, 7.553, 2.67], [1.259, 2.518, 2.67], [3.777, 5.036, 2.67], [3.777, 7.553, 2.67], [3.777, 2.518, 2.67], [2.518, 2.518, 3.561], [2.518, 5.036, 3.561], [2.518, 0.0, 3.561], [5.036, 2.518, 3.561], [5.036, 5.036, 3.561], [5.036, 0.0, 3.561], [2.517, 1.259, 4.445], [2.517, 3.777, 4.442], [2.521, 6.295, 4.444], [-0.0, 3.777, 4.451], [-0.0, 1.259, 4.452], [5.038, 6.293, 4.458], [1.272, 3.777, 5.335], [1.27, 1.258, 5.34], [3.764, 1.258, 5.336], [3.763, 3.775, 5.332], [1.277, 6.293, 5.338], [3.763, 6.293, 5.337], [1.272, 5.032, 6.227], [1.274, 2.516, 6.229], [3.758, -0.001, 6.229], [1.274, 7.551, 6.23], [3.763, 5.035, 6.224], [3.764, 2.517, 6.224], [-0.003, -0.005, 7.068], [5.033, 5.036, 7.062], [5.036, 2.519, 7.064], [2.519, 5.039, 7.165], [2.516, 0.0, 7.174], [2.521, 2.524, 7.166], [5.035, 1.258, 7.91], [5.033, 3.779, 7.913], [5.032, 6.29, 7.916], [2.514, 6.293, 8.096], [2.516, 3.781, 8.094], [2.518, 1.267, 8.086], [1.16, 6.294, 8.903], [1.165, 3.78, 8.902], [1.166, 1.262, 8.9], [3.87, 1.263, 8.903], [3.868, 3.785, 8.908], [3.866, 6.299, 8.91], [0.806, -0.002, 9.706], [0.807, 2.518, 9.707], [4.23, 0.007, 9.714], [0.802, 5.035, 9.713], [4.225, 5.044, 9.717], [4.223, 2.521, 9.718], [1.241, 7.546, 10.709], [1.238, 2.522, 10.71], [1.227, 5.045, 10.721], [3.805, 0.012, 10.73], [3.8, 2.527, 10.726], [3.791, 5.041, 10.729], [1.473, 0.686, 13.261], [1.472, 4.256, 13.265], [3.869, 0.37, 13.442], [3.874, 4.569, 13.444], [1.011, 6.248, 14.335], [0.514, 2.467, 14.349], [3.191, 2.468, 14.309], [3.504, 6.246, 14.985], [2.257, 0.725, 15.676], [2.258, 4.213, 15.677], [4.758, 4.417, 16.106], [4.756, 0.526, 16.109], [0.947, 6.246, 16.938], [0.897, 2.47, 16.881], [3.276, 6.244, 17.442], [3.369, 2.469, 17.437], [1.467, 0.609, 18.293], [1.466, 4.326, 18.295], [3.898, 0.574, 18.747], [3.9, 4.362, 18.745], [0.037, 6.246, 19.602], [0.043, 2.467, 19.627], [2.545, 6.25, 20.078], [2.564, 2.473, 20.052], [1.386, 0.589, 20.925], [1.38, 4.353, 20.93], [4.006, 0.577, 21.374], [3.999, 4.363, 21.366], [0.79, 6.253, 22.251], [0.798, 2.464, 22.258], [3.408, 6.239, 22.696], [3.416, 2.475, 22.693], [2.251, 0.582, 23.549], [2.231, 4.359, 23.57], [4.758, 0.584, 24.026], [4.752, 4.36, 23.996], [0.904, 6.253, 24.87], [0.899, 2.463, 24.88], [3.334, 6.208, 25.334], [3.33, 2.505, 25.333], [1.527, 0.578, 26.186], [1.425, 4.36, 26.181], [3.856, 0.581, 26.674], [3.907, 4.357, 26.753]]}, "structure_relaxed_in_r2scan": {"lattice_angstrom": [[5.035, 0.0, 0.0], [0.0, 7.553, 0.0], [2.115, 3.036, 42.736]], "species": ["Ru", "Ru", "Ru", "Ru", "Si", "Ru", "Si", "Ru", "Ru", "Ru", "Si", "Si", "H", "H", "H", "H", "H", "H", "C", "C", "C", "C", "C", "C", "C", "C", "C", "C", "C", "C", "C", "C", "C", "C", "C", "C", "C", "C", "C", "C", "C", "C", "C", "C", "C", "C", "C", "C", "C", "C", "C", "C", "C", "C", "C", "C", "C", "C", "C", "C", "C", "C", "C", "C", "C", "C", "C", "C", "C", "C", "C", "C", "C", "C", "C", "C", "C", "C", "C", "C", "C", "C", "C", "C", "C", "C", "C", "C", "C", "C", "C", "C", "C", "C", "C", "C", "C", "C", "C", "C", "C", "C", "C", "C", "C", "C", "C", "C", "C", "C", "C", "C", "C", "C", "C", "C", "C", "C", "C", "C", "C", "C", "C", "C", "C", "C", "C", "C", "C", "C", "C", "C", "C", "C", "C", "C", "C", "C", "C", "C", "C", "C", "C", "C", "C", "C", "C", "C", "C", "C", "H", "H", "H", "H", "H", "H", "Si", "Si", "Ru", "Ru", "Ru", "Ru", "Si", "Si", "Ru", "Ru", "Ru", "Ru", "Si", "Si", "Ru", "Ru", "Ru", "Ru", "Si", "Si", "Ru", "Ru", "Ru", "Ru", "Si", "Si", "Ru", "Ru", "Ru", "Ru", "Si", "Si", "Ru", "Ru", "Ru", "Ru", "Si", "Si", "Ru", "Ru", "Ru", "Ru", "Si", "Si"], "cartesian_positions_angstrom": [[2.961, 6.935, -15.306], [2.964, 3.258, -15.3], [0.421, 7.126, -14.842], [0.423, 3.066, -14.837], [4.224, 5.096, -14.153], [2.203, 1.318, -13.539], [4.615, 1.32, -13.383], [1.696, 5.097, -13.482], [3.833, 6.782, -12.631], [3.835, 3.41, -12.629], [1.214, 3.098, -12.444], [1.21, 7.094, -12.445], [3.8, 3.778, -9.842], [1.249, 1.265, -9.828], [3.799, 1.26, -9.848], [3.81, 6.297, -9.847], [1.252, 3.788, -9.83], [1.255, 6.283, -9.828], [0.813, 1.262, -8.826], [4.226, 1.261, -8.839], [4.233, 3.776, -8.827], [0.818, 6.295, -8.826], [4.234, 6.3, -8.829], [0.818, 3.781, -8.827], [3.868, 5.038, -8.026], [3.866, 2.517, -8.024], [1.169, 5.038, -8.014], [1.169, 2.522, -8.019], [1.168, 0.002, -8.019], [3.868, 0.005, -8.025], [2.519, 5.04, -7.208], [2.518, 2.521, -7.21], [2.52, -0.002, -7.21], [5.035, 5.038, -7.03], [5.035, 2.52, -7.033], [-0.001, -0.002, -7.033], [2.52, 6.296, -6.279], [2.52, 1.261, -6.285], [2.521, 3.781, -6.284], [5.032, 1.258, -6.182], [-0.003, 6.294, -6.178], [5.032, 3.779, -6.183], [3.763, 6.296, -5.339], [1.271, 1.26, -5.344], [3.762, 1.261, -5.339], [1.271, 6.297, -5.342], [3.763, 3.78, -5.338], [1.272, 3.781, -5.343], [3.763, 5.039, -4.447], [3.762, 2.519, -4.448], [1.272, 2.519, -4.452], [1.273, 0.003, -4.45], [3.764, 0.002, -4.45], [1.272, 5.039, -4.45], [2.518, 0.0, -3.561], [2.518, 2.518, -3.561], [2.518, 5.036, -3.561], [0.0, 0.0, -3.561], [0.0, 2.518, -3.561], [0.0, 5.036, -3.561], [2.518, 1.259, -2.67], [2.518, 3.777, -2.67], [2.518, 6.294, -2.67], [0.0, 1.259, -2.67], [0.0, 3.777, -2.67], [5.036, 6.294, -2.67], [3.777, 6.294, -1.78], [3.777, 1.259, -1.78], [3.777, 3.777, -1.78], [1.259, 6.294, -1.78], [1.259, 1.259, -1.78], [1.259, 3.777, -1.78], [3.777, 7.553, -0.89], [3.777, 2.518, -0.89], [3.777, 5.036, -0.89], [1.259, 7.553, -0.89], [1.259, 2.518, -0.89], [1.259, 5.036, -0.89], [0.0, 5.036, 0.0], [0.0, 0.0, 0.0], [0.0, 2.518, 0.0], [2.518, 5.036, 0.0], [2.518, 0.0, 0.0], [2.518, 2.518, 0.0], [0.0, 6.294, 0.89], [0.0, 1.259, 0.89], [0.0, 3.777, 0.89], [2.518, 6.294, 0.89], [2.518, 1.259, 0.89], [2.518, 3.777, 0.89], [1.259, 3.777, 1.78], [1.259, 6.294, 1.78], [1.259, 1.259, 1.78], [3.777, 3.777, 1.78], [3.777, 6.294, 1.78], [3.777, 1.259, 1.78], [1.259, 5.036, 2.67], [1.259, 7.553, 2.67], [1.259, 2.518, 2.67], [3.777, 5.036, 2.67], [3.777, 7.553, 2.67], [3.777, 2.518, 2.67], [2.518, 2.518, 3.561], [2.518, 5.036, 3.561], [2.518, 0.0, 3.561], [5.036, 2.518, 3.561], [5.036, 5.036, 3.561], [5.036, 0.0, 3.561], [2.519, 1.259, 4.443], [2.516, 3.776, 4.444], [2.521, 6.294, 4.445], [-0.004, 3.777, 4.458], [-0.001, 1.258, 4.456], [5.036, 6.293, 4.458], [1.272, 3.777, 5.342], [1.275, 1.258, 5.339], [3.761, 1.258, 5.339], [3.758, 3.775, 5.343], [1.276, 6.294, 5.34], [3.762, 6.294, 5.34], [1.273, 5.036, 6.231], [1.276, 2.515, 6.231], [3.759, -0.0, 6.23], [1.273, 7.553, 6.229], [3.762, 5.037, 6.232], [3.764, 2.514, 6.232], [-0.001, -0.001, 7.068], [5.035, 5.037, 7.07], [5.039, 2.515, 7.07], [2.517, 5.035, 7.176], [2.516, 0.002, 7.174], [2.521, 2.514, 7.175], [5.034, 1.256, 7.919], [5.035, 3.776, 7.917], [5.036, 6.294, 7.92], [2.519, 6.298, 8.101], [2.52, 3.773, 8.102], [2.521, 1.257, 8.102], [1.168, 6.295, 8.904], [1.168, 3.776, 8.906], [1.168, 1.261, 8.906], [3.87, 1.254, 8.915], [3.87, 3.776, 8.915], [3.87, 6.291, 8.915], [0.812, -0.002, 9.713], [0.815, 2.517, 9.718], [4.226, -0.003, 9.727], [0.812, 5.036, 9.715], [4.228, 5.034, 9.724], [4.228, 2.515, 9.727], [1.249, 7.545, 10.715], [1.252, 2.518, 10.719], [1.242, 5.045, 10.72], [3.798, 0.0, 10.744], [3.803, 2.515, 10.738], [3.793, 5.032, 10.738], [1.471, 0.693, 13.328], [1.475, 4.248, 13.33], [3.884, 0.381, 13.51], [3.886, 4.559, 13.512], [0.987, 6.246, 14.364], [0.482, 2.472, 14.426], [3.108, 2.47, 14.278], [3.497, 6.247, 15.034], [2.261, 0.72, 15.722], [2.263, 4.222, 15.726], [4.759, 4.409, 16.191], [4.756, 0.531, 16.187], [0.935, 6.248, 16.972], [0.894, 2.47, 16.958], [3.264, 6.246, 17.472], [3.355, 2.469, 17.463], [1.492, 0.602, 18.34], [1.492, 4.338, 18.345], [3.921, 0.574, 18.773], [3.925, 4.365, 18.772], [0.031, 6.248, 19.594], [0.027, 2.468, 19.613], [2.533, 6.243, 20.118], [2.54, 2.47, 20.086], [1.415, 0.588, 20.951], [1.421, 4.35, 20.976], [4.032, 0.575, 21.366], [4.034, 4.362, 21.361], [0.767, 6.25, 22.255], [0.765, 2.464, 22.259], [3.384, 6.238, 22.67], [3.378, 2.476, 22.644], [2.265, 0.583, 23.502], [2.259, 4.355, 23.534], [4.768, 0.578, 24.026], [4.771, 4.357, 24.007], [0.878, 6.252, 24.847], [0.874, 2.461, 24.849], [3.307, 6.224, 25.281], [3.307, 2.487, 25.275], [1.534, 0.58, 26.149], [1.444, 4.357, 26.155], [3.864, 0.578, 26.65], [3.907, 4.357, 26.663]]}}], "notes_on_the_results": {"notes": ["at hole barriers under 0.59 eV the Fermi level is inside r²SCAN's own valence band, whose holes may hold the barrier up", "the search could add or remove atoms at the chemical potentials given, as if from a reservoir, and the interface energy includes what that gained; had the two crystals been their only source, with pure elements left over, the same cells would give 2.46 J/m², or less if those elements reacted in turn"]}, "run_times": ["structure search with the learned potential PET-MAD, 2 runs (192 to 200 atoms): 1,065 to 1,129 s each on 16 vCPUs (AMD EPYC).", "r²SCAN relaxation in our DFT code, 2 runs (192 to 200 atoms): 503 to 773 s each on 16 vCPUs (Intel Xeon).", "r²SCAN single point in our DFT code, 2 runs (192 to 200 atoms): 889 to 1,192 s each on 16 vCPUs (Intel Xeon)."]}